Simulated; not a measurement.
{"material": "amorphous C₄₉H₂₄Si₁₇N₁₀ at 1.893 g/cm³", "nominal_atomic_percent": {"C": 49.0, "H": 24.0, "N": 10.0, "Si": 17.0}, "how_its_cells_were_made": "Learned potentials (NEPs) cooled 6 melts of about 120 atoms (starting temperature 3500 to 4000 K) at 7.7 to 35 K/ps, at the stated density. Of several coolings of each, the amorphous one of lowest energy was annealed by the learned potential PET-MAD. The amorphous ones were 6 from NEP89. VASP, in r²SCAN+rVV10 without spin, then relaxed each glass's atoms at 0 K. Springs hindered gas molecules from forming while it was hot. The density is an input. So fast a quench leaves far more dangling bonds than a real film has, and the composition may really crystallise or unmix.", "cell": "Number 6 of 6. One cell's values scatter about the glass's.", "atoms_in_the_cell": {"C": 58, "H": 28, "N": 12, "Si": 20}, "structure": {"method": "A learned potential's quench, last relaxed in r²SCAN+rVV10 by our DFT code.", "cubic_cell_side_angstrom": 10.846, "positions_angstrom": {"C": [[3.62, 9.66, 7.57], [2.17, 0.23, 0.12], [3.32, 9.82, 9.03], [7.3, 7.39, 8.21], [2.4, 0.65, 2.55], [10.42, 6.55, 7.48], [4.34, 2.69, 7.79], [2.69, 10.55, 1.36], [6.59, 8.17, 9.03], [1.83, 3.94, 3.43], [8.86, 2.15, 5.04], [7.34, 4.43, 8.02], [7.5, 7.93, 3.65], [1.07, 6.42, 4.05], [1.29, 5.88, 9.92], [1.17, 0.08, 8.66], [4.83, 8.93, 7.46], [7.97, 6.48, 3.87], [1.82, 7.08, 1.15], [9.4, 10.75, 10.51], [5.97, 8.2, 3.67], [6.23, 4.09, 7.38], [4.31, 9.13, 9.79], [1.76, 3.15, 2.22], [2.88, 10.13, 6.46], [4.35, 8.92, 0.41], [10.34, 2.55, 0.62], [5.2, 8.77, 4.76], [3.62, 2.15, 6.74], [5.79, 2.69, 7.48], [5.38, 8.27, 1.14], [8.27, 10.26, 2.65], [9.4, 6.21, 4.22], [3.89, 3.28, 8.98], [1.14, 5.12, 3.36], [5.11, 8.18, 2.53], [7.11, 4.44, 1.04], [2.37, 4.85, 10.0], [7.19, 8.78, 10.24], [7.98, 0.68, 2.26], [3.94, 9.23, 4.29], [2.65, 3.94, 9.02], [8.8, 3.24, 5.85], [3.47, 9.45, 1.49], [5.73, 8.95, 6.19], [1.55, 1.45, 0.46], [6.73, 8.03, 0.65], [10.48, 7.02, 4.07], [7.35, 3.71, 2.49], [2.95, 9.91, 5.06], [0.87, 6.43, 0.44], [10.39, 8.47, 3.93], [0.7, 9.07, 3.49], [2.2, 10.56, 9.55], [3.76, 8.73, 2.84], [1.9, 1.86, 1.83], [5.24, 8.6, 8.76], [0.4, 1.98, 10.63]], "H": [[4.59, 3.37, 9.81], [9.61, 5.17, 4.45], [6.5, 8.19, 6.29], [6.07, 4.69, 0.85], [1.55, 6.47, 5.03], [3.05, 4.93, 0.0], [1.73, 6.73, 9.38], [1.44, 3.78, 1.39], [10.4, 7.62, 7.66], [10.15, 10.74, 0.47], [10.56, 2.77, 1.66], [5.62, 4.83, 6.85], [7.77, 5.41, 8.07], [2.79, 7.13, 0.66], [9.89, 8.35, 9.27], [9.59, 6.29, 6.82], [6.78, 9.8, 10.33], [7.63, 10.45, 8.51], [2.41, 3.63, 4.3], [6.94, 6.96, 0.52], [3.36, 0.85, 3.05], [0.57, 5.17, 2.44], [8.35, 7.23, 8.39], [6.85, 6.88, 7.38], [1.92, 4.62, 6.45], [7.29, 5.92, 4.53], [0.48, 6.36, 6.89], [8.3, 4.15, 5.55]], "N": [[9.39, 7.96, 0.94], [9.39, 5.31, 10.19], [0.43, 0.33, 5.5], [10.83, 3.86, 8.08], [9.03, 2.59, 0.26], [9.81, 1.33, 7.65], [7.1, 0.26, 7.95], [8.44, 10.26, 5.72], [6.08, 2.32, 4.3], [6.69, 1.52, 10.38], [8.06, 3.39, 8.72], [2.23, 2.09, 6.79]], "Si": [[5.67, 3.79, 3.44], [1.45, 10.6, 4.12], [6.78, 10.58, 6.35], [1.62, 3.62, 7.5], [7.7, 2.12, 3.46], [8.04, 8.53, 1.9], [1.53, 0.43, 6.89], [5.44, 1.69, 5.84], [8.07, 1.11, 0.38], [6.81, 1.75, 8.75], [9.64, 0.7, 5.97], [1.93, 7.78, 2.87], [10.61, 5.39, 8.92], [10.51, 0.84, 9.26], [8.19, 5.34, 2.28], [8.3, 3.97, 10.46], [9.08, 8.94, 10.34], [9.85, 6.28, 0.78], [8.65, 9.33, 4.26], [9.45, 2.99, 7.59]]}}, "density": {"method": "It's an input.", "g_per_cm3": 1.89}, "pressure": {"method": "The static pressure at that density, in r²SCAN+rVV10 by our DFT code.", "known_error": "It was within 1.5 GPa of VASP's in 19 films. It depends on the quench, and isn't a prediction of a deposited film's stress.", "gpa": -2.4}, "thermal_conductivity": {"method": "Calculated by the harmonic theory of Allen and Feldman, in r²SCAN+rVV10 without spin, by our plane-wave PAW DFT code. That relaxed the cell's atoms again at its volume, to 0.003 eV/Å, and found its force constants by perturbation theory, at 500 eV and the k-point (¼, ¼, ¼). They were interpolated to 4×4×4 wavevectors. The long-ranged forces of the Born charges are left out in this cell, where the filled and empty levels at that k-point, which may be a defect's, lie within 0.5 eV, and the levels there are smeared by 0.05 eV. A mode's diffusivity sums its couplings to the others by the heat flux, and we gave that sum's delta function a Gaussian's standard deviation of 2.1 meV, which is four spacings of the lower half of the modes. The modes have Bose–Einstein statistics, and the structure is frozen at every temperature. Anharmonicity, the long free paths of sound waves, any electrons' heat and a film's interfaces are left out.", "known_error": "It failed its check, and can read far too low. For 17 films of silicon nitride, silicon and carbon at room temperature, it gave a median 0.7 of the measured value, and 0.4 to 1.0 for eight in ten. It told them apart no better than one constant does. Hydrogenated silicon came out at a third of the measured value, and a bulk diamond-like carbon at under a tenth. Three carbon films read 0.8 to 1.5 at room temperature, and 0.4 to 0.9 at 100 K.", "at_300_k_w_per_m_k": 0.862, "along_x_y_and_z_at_300_k_w_per_m_k": [0.855, 0.674, 1.06], "by_temperature_w_per_m_k": {"100 K": 0.342, "150 K": 0.529, "200 K": 0.673, "250 K": 0.781, "300 K": 0.862, "400 K": 0.972, "500 K": 1.04, "600 K": 1.08}}, "run_times": ["r²SCAN+rVV10 relaxation, perturbation theory and Allen–Feldman sums in our DFT code (118 atoms): 560 s on 16 vCPUs (AMD EPYC)."]}